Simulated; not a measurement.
{"material": "amorphous SiO₂/largely crystalline HfO₂ with an oxide layer of 75% Ti and 25% Ge", "family": "dipole layers between amorphous silica and largely crystalline hafnia", "design": {"dopant": "Ti", "codopant": "Ge", "share": 25}, "added_cations_1e14_per_cm2": {"Ge": 1.81, "Ti": 5.44}, "method": "Learned potentials made this structure. NEP89 quenched the two films, and PET-MAD relaxed them, and then, with every mass set to 25 u, melted the middle of the stack at 5000 K, held it at 3200 K for 4.5 ps, cooled it to 1400 K in 9 ps and then to 100 K, and relaxed it. r²SCAN at 500 eV (PAW, Γ point, dipole correction) then relaxed it for up to 12 steps, towards 0.12 eV/Å. Atoms tagged 0 stayed where the potentials put them, and those tagged 2 moved as one body. The undoped stacks' and crystalline oxides' values were calculated beforehand in the DFT code, with the same PAW files. A threshold shift is the vacuum step of a blank, which is the same stack with a layer of HfO₂, less this stack's.", "check_against_measurements": "This method missed its check: for six elements, differences between mean shifts were 0.32 V off, where 0.25 was allowed and predicting no change gives 0.44. That supports a large change's direction, and not its size. The other quantities are unchecked. No measured shift was compared for Ge. Measured with Ti alone, in other stacks: about +0.25 V for 1 nm of its oxide (Maeng et al., Applied Physics Letters 96, 082905, 2010).", "limits": "There is no silicon channel, gate metal or fixed charge, and the layer was put at the interface by hand. The potentials have no explicit long-range electrostatics. PET-MAD's energies favour large dipoles more than r²SCAN's do, so it probably exaggerates differences between layers. The slab's free faces can set its gap. The melt's height is fixed by an assumed volume for each oxide, which the added thickness mostly repeats.", "note": "This is one small glass. Its step scatters from glass to glass by 0.6 to 1.2 V, depending on the layer, so only the mean of many is a prediction. A state's shares are as the DFT code divides it among the atoms, and another division would give other shares.", "zero_of_the_shifts": "The blank only adds HfO₂ to HfO₂, which should shift nothing, yet its vacuum step lies 0.26 ± 0.05 V from that of the stack with no layer, for an unknown cause. So the zero of these shifts is unsure by about that much, and those from the blank were mostly more negative than the measured ones. This layer's mean shift is negative from the blank and positive from the stack with no layer, so the calculation doesn't show which way it moves a threshold.", "threshold_shift_of_all_cells_V": {"mean": -0.078, "standard_error": 0.054, "cells": 124, "mean_from_the_stack_with_no_layer": 0.187}, "r2SCAN": {"vacuum_step_hafnia_less_silica_eV": -1.126, "slab_gap_eV": 3.037, "highest_filled_state_shares": {"Si": 0.0, "O": 0.95, "Hf": 0.05, "Ge": 0.0, "Ti": 0.0}, "lowest_empty_state_shares": {"Si": 0.01, "O": 0.2, "Hf": 0.02, "Ge": 0.0, "Ti": 0.77}, "threshold_shift_V": -0.791, "largest_force_left_eV_per_angstrom": 0.099, "dopants": {"Ge": {"effective_coordination_number": 3.98, "oxygen_bond_angstrom": 1.753, "share_of_its_oxygens_on_Si": 0.12, "share_of_its_oxygens_on_Hf": 0.75}, "Ti": {"effective_coordination_number": 4.38, "oxygen_bond_angstrom": 1.86, "share_of_its_oxygens_on_Si": 0.38, "share_of_its_oxygens_on_Hf": 0.43}}, "Si_O_Si_bridges": 42, "oxygens_on_one_Si": 12, "O_O_bonds": 0}, "structure_from_the_learned_potentials": {"cell_angstrom": [10.5, 10.5, 29.0], "elements": "Si Si O O Si O Si O O O O O Si O O O Si O O O O Si O O Si O O O O O Si O O O O O O Si O O Si O O O Si O O O O O O Si O Si O O O Si O Si Si O Si Si Si Si Si O Si O Si O O O O Hf O Hf O O Hf O O Hf Hf Hf O Hf Hf O Hf O O O O O O O O Hf Hf O O O Hf Hf O Hf O O O O O Hf O O Hf Hf O O O Hf O O O O O Hf O O O Hf Hf O O O O Hf Hf Hf O O O O Ge O Ti O Ti O O O O O O O O O O O O Ti Ge O Ti Ti Ti O", "tags": "111011001010100101001111001110011000111011100111001000000111101000000110222122221111121121111222212122212212221121122211112111211122212211212121111111111111111111111111", "positions_angstrom": [[6.92, 0.372, 12.278], [10.2, 4.825, 11.383], [9.79, 7.563, 9.989], [8.092, 8.083, 7.805], [0.23, 2.954, 9.121], [6.679, 9.598, 11.314], [3.524, 4.917, 7.831], [3.116, 3.634, 6.886], [1.708, 9.1, 10.147], [4.098, 6.416, 5.339], [3.988, 3.153, 11.364], [0.769, 2.7, 5.91], [0.098, 8.871, 10.545], [2.774, 8.664, 6.309], [2.64, 6.227, 7.472], [7.813, 1.522, 9.578], [5.498, 5.743, 5.971], [0.293, 4.377, 9.919], [1.29, 6.825, 5.383], [4.812, 10.078, 5.903], [4.372, 8.584, 10.53], [4.358, 4.633, 10.797], [6.186, 7.776, 15.642], [3.489, 0.55, 10.775], [6.309, 0.128, 6.097], [5.06, 5.32, 7.478], [5.747, 7.765, 12.862], [3.751, 5.742, 11.822], [3.514, 4.704, 9.413], [6.863, 2.955, 7.54], [2.055, 2.389, 6.866], [5.221, 1.963, 9.382], [10.119, 3.59, 12.458], [10.346, 6.828, 7.724], [1.585, 2.335, 8.424], [8.13, 5.674, 8.818], [2.291, 2.308, 15.075], [9.033, 0.957, 10.453], [8.436, 0.884, 11.968], [6.619, 6.899, 5.915], [2.024, 3.83, 15.48], [1.432, 7.521, 14.056], [6.709, 7.15, 10.503], [3.594, 10.123, 8.338], [2.75, 7.057, 6.078], [8.609, 5.299, 11.286], [6.004, 4.719, 10.526], [9.669, 10.062, 9.966], [6.418, 1.572, 5.338], [9.166, 7.465, 5.483], [10.264, 1.966, 10.293], [3.431, 10.082, 6.732], [10.021, 4.987, 5.973], [7.791, 7.989, 6.198], [2.642, 0.963, 6.368], [6.151, 4.342, 5.364], [6.517, 0.387, 7.682], [5.805, 8.234, 11.304], [6.754, 0.043, 13.84], [3.266, 9.673, 9.914], [4.59, 1.745, 10.862], [9.66, 3.036, 7.893], [7.334, 5.653, 10.302], [9.029, 7.041, 8.644], [10.364, 6.546, 6.113], [6.956, 3.012, 5.907], [6.589, 1.735, 8.568], [8.534, 3.008, 5.511], [9.867, 3.431, 6.318], [0.843, 5.81, 12.033], [5.45, 7.082, 14.313], [7.341, 9.453, 5.645], [6.014, 7.354, 23.656], [8.406, 9.103, 21.649], [3.207, 0.354, 23.604], [3.352, 1.989, 19.454], [5.685, 2.104, 21.845], [9.823, 0.35, 22.134], [6.014, 0.355, 23.656], [3.157, 9.105, 21.647], [3.036, 8.898, 19.569], [10.439, 5.309, 18.191], [9.186, 1.875, 17.804], [0.534, 1.19, 18.54], [8.048, 8.554, 16.218], [7.158, 9.103, 23.234], [5.872, 5.532, 14.403], [8.228, 2.103, 19.567], [4.572, 7.354, 22.13], [4.533, 7.423, 19.912], [5.628, 0.135, 18.28], [6.84, 8.624, 18.306], [1.779, 7.46, 19.285], [5.685, 5.603, 21.844], [3.156, 2.105, 21.647], [0.765, 0.351, 23.66], [3.156, 5.607, 21.647], [0.695, 0.857, 16.533], [8.455, 3.855, 23.608], [8.703, 5.648, 19.227], [1.91, 5.601, 23.234], [6.014, 3.855, 23.658], [0.435, 9.103, 21.846], [5.365, 5.016, 17.236], [7.159, 5.603, 23.235], [1.91, 2.102, 23.234], [3.821, 7.195, 14.395], [7.159, 2.103, 23.235], [0.764, 3.852, 23.662], [3.205, 3.854, 23.602], [9.723, 0.429, 19.975], [1.558, 2.741, 19.016], [8.406, 2.105, 21.65], [5.33, 7.236, 18.111], [2.522, 4.3, 16.912], [3.206, 7.354, 23.605], [9.822, 7.352, 22.135], [4.573, 3.855, 22.13], [4.471, 0.316, 20.06], [9.214, 3.828, 20.005], [8.118, 4.673, 17.162], [1.84, 5.821, 18.125], [0.434, 5.602, 21.848], [8.629, 7.082, 17.456], [9.159, 9.762, 17.579], [4.355, 3.83, 19.836], [0.434, 2.102, 21.849], [6.665, 4.335, 15.741], [6.611, 2.844, 18.749], [1.078, 6.672, 16.47], [0.766, 7.352, 23.659], [1.911, 9.101, 23.233], [9.822, 3.852, 22.135], [2.063, 0.154, 19.208], [8.455, 7.354, 23.609], [8.455, 0.352, 23.607], [7.181, 0.32, 19.588], [8.492, 9.197, 19.414], [4.574, 0.355, 22.131], [9.639, 5.784, 16.231], [5.684, 9.105, 21.844], [4.37, 9.12, 18.005], [8.406, 5.606, 21.649], [8.468, 4.733, 14.652], [5.707, 4.306, 18.812], [9.329, 7.419, 19.992], [2.335, 0.452, 15.246], [6.611, 5.78, 19.264], [9.624, 3.456, 14.18], [9.238, 9.831, 15.021], [2.477, 4.782, 14.215], [9.296, 7.416, 14.99], [5.776, 1.45, 11.92], [8.957, 1.969, 14.883], [1.251, 10.257, 14.001], [3.508, 6.86, 17.209], [0.356, 4.098, 15.436], [4.339, 1.583, 17.807], [2.306, 9.289, 16.218], [6.746, 0.133, 16.47], [4.177, 0.318, 14.938], [0.068, 8.797, 13.931], [5.826, 0.841, 15.103], [6.054, 2.558, 15.231], [9.39, 0.773, 16.196], [2.552, 7.628, 15.764], [2.374, 6.099, 13.035], [10.361, 8.789, 12.163]]}, "structure_after_r2SCAN": {"cell_angstrom": [10.5, 10.5, 29.0], "elements": "Si Si O O Si O Si O O O O O Si O O O Si O O O O Si O O Si O O O O O Si O O O O O O Si O O Si O O O Si O O O O O O Si O Si O O O Si O Si Si O Si Si Si Si Si O Si O Si O O O O Hf O Hf O O Hf O O Hf Hf Hf O Hf Hf O Hf O O O O O O O O Hf Hf O O O Hf Hf O Hf O O O O O Hf O O Hf Hf O O O Hf O O O O O Hf O O O Hf Hf O O O O Hf Hf Hf O O O O Ge O Ti O Ti O O O O O O O O O O O O Ti Ge O Ti Ti Ti O", "tags": "111011001010100101001111001110011000111011100111001000000111101000000110222122221111121121111222212122212212221121122211112111211122212211212121111111111111111111111111", "positions_angstrom": [[6.928, 0.311, 12.175], [10.186, 4.828, 11.324], [9.788, 7.552, 9.979], [8.092, 8.083, 7.805], [0.23, 2.943, 9.11], [6.64, 9.58, 11.172], [3.524, 4.917, 7.831], [3.116, 3.634, 6.886], [1.7, 9.107, 10.105], [4.098, 6.416, 5.339], [3.99, 3.13, 11.371], [0.769, 2.7, 5.91], [0.093, 8.882, 10.469], [2.774, 8.664, 6.309], [2.64, 6.227, 7.472], [7.816, 1.543, 9.572], [5.498, 5.743, 5.971], [0.281, 4.38, 9.867], [1.29, 6.825, 5.383], [4.812, 10.078, 5.903], [4.332, 8.54, 10.477], [4.362, 4.598, 10.772], [6.104, 7.688, 15.534], [3.516, 0.52, 10.782], [6.309, 0.128, 6.097], [5.06, 5.32, 7.478], [5.741, 7.764, 12.778], [3.764, 5.745, 11.755], [3.502, 4.657, 9.4], [6.863, 2.955, 7.54], [2.055, 2.389, 6.866], [5.21, 1.962, 9.362], [10.155, 3.559, 12.352], [10.346, 6.828, 7.724], [1.585, 2.335, 8.424], [8.13, 5.674, 8.818], [2.255, 2.253, 14.883], [9.048, 0.93, 10.395], [8.463, 0.786, 11.907], [6.619, 6.899, 5.915], [1.977, 3.764, 15.314], [1.407, 7.501, 13.922], [6.676, 7.118, 10.441], [3.594, 10.123, 8.338], [2.75, 7.057, 6.078], [8.592, 5.284, 11.263], [6.002, 4.678, 10.498], [9.672, 10.054, 9.834], [6.418, 1.572, 5.338], [9.166, 7.465, 5.483], [10.28, 1.939, 10.274], [3.431, 10.082, 6.732], [10.021, 4.987, 5.973], [7.791, 7.989, 6.198], [2.642, 0.963, 6.368], [6.151, 4.342, 5.364], [6.517, 0.387, 7.682], [5.774, 8.213, 11.22], [6.723, -0.081, 13.715], [3.26, 9.666, 9.896], [4.6, 1.731, 10.85], [9.66, 3.036, 7.893], [7.318, 5.63, 10.276], [9.029, 7.041, 8.644], [10.364, 6.546, 6.113], [6.956, 3.012, 5.907], [6.589, 1.735, 8.568], [8.534, 3.008, 5.511], [9.867, 3.431, 6.318], [0.809, 5.833, 11.951], [5.4, 7.022, 14.181], [7.341, 9.453, 5.645], [5.948, 7.231, 23.444], [8.341, 8.98, 21.437], [3.141, 0.23, 23.392], [3.305, 1.886, 19.248], [5.619, 1.981, 21.633], [9.758, 0.227, 21.922], [5.948, 0.231, 23.445], [3.091, 8.982, 21.435], [2.98, 8.794, 19.355], [10.382, 5.214, 17.998], [9.128, 1.771, 17.619], [0.486, 1.127, 18.391], [7.996, 8.486, 16.042], [7.092, 8.98, 23.022], [5.834, 5.476, 14.238], [8.148, 1.985, 19.371], [4.506, 7.231, 21.918], [4.47, 7.313, 19.698], [5.57, 0.015, 18.099], [6.791, 8.53, 18.119], [1.703, 7.382, 19.082], [5.619, 5.48, 21.632], [3.09, 1.982, 21.435], [0.699, 0.227, 23.448], [3.09, 5.484, 21.436], [0.675, 0.82, 16.384], [8.389, 3.732, 23.396], [8.644, 5.529, 19.021], [1.844, 5.478, 23.023], [5.948, 3.732, 23.446], [0.369, 8.979, 21.635], [5.308, 4.91, 17.015], [7.093, 5.48, 23.023], [1.844, 1.978, 23.022], [3.774, 7.149, 14.256], [7.093, 1.98, 23.023], [0.698, 3.729, 23.45], [3.139, 3.73, 23.391], [9.665, 0.315, 19.778], [1.521, 2.668, 18.846], [8.34, 1.982, 21.438], [5.291, 7.132, 17.902], [2.474, 4.21, 16.753], [3.14, 7.231, 23.394], [9.756, 7.228, 21.923], [4.507, 3.732, 21.918], [4.409, 0.197, 19.851], [9.155, 3.701, 19.793], [8.062, 4.593, 16.969], [1.778, 5.73, 17.956], [0.368, 5.479, 21.636], [8.57, 7.001, 17.261], [9.108, 9.668, 17.385], [4.304, 3.724, 19.625], [0.368, 1.979, 21.638], [6.631, 4.243, 15.546], [6.554, 2.743, 18.537], [1.025, 6.594, 16.301], [0.7, 7.228, 23.447], [1.845, 8.977, 23.022], [9.756, 3.728, 21.924], [2.007, 0.062, 19.004], [8.389, 7.231, 23.397], [8.39, 0.229, 23.395], [7.124, 0.205, 19.4], [8.442, 9.082, 19.217], [4.508, 0.232, 21.92], [9.59, 5.724, 16.043], [5.618, 8.981, 21.632], [4.316, 9.008, 17.794], [8.34, 5.483, 21.438], [8.433, 4.671, 14.467], [5.644, 4.203, 18.592], [9.267, 7.299, 19.784], [2.302, 0.402, 15.105], [6.546, 5.666, 19.061], [9.577, 3.378, 14.035], [9.187, 9.771, 14.856], [2.445, 4.751, 14.085], [9.267, 7.359, 14.816], [5.824, 1.447, 11.867], [8.895, 1.888, 14.73], [1.214, 10.234, 13.869], [3.448, 6.757, 17.043], [0.312, 4.027, 15.278], [4.284, 1.47, 17.6], [2.238, 9.234, 16.089], [6.676, 0.043, 16.305], [4.131, 0.232, 14.756], [0.03, 8.765, 13.83], [5.776, 0.755, 14.935], [6.016, 2.47, 15.029], [9.376, 0.71, 16.032], [2.497, 7.573, 15.631], [2.357, 6.09, 12.932], [10.323, 8.827, 12.07]]}, "run_times": ["melt and quench of 2 cells with the learned potential PET-MAD, 64 runs (168 atoms): 2,078 to 5,121 s each on 4 vCPUs (AMD EPYC, Intel Xeon).", "r²SCAN relaxation, 128 runs (168 atoms): 101 to 669 s each on 16 vCPUs (AMD EPYC, Intel Xeon).", "HSE06 single point, 4 runs (168 atoms): 376 to 597 s each on 16 vCPUs (AMD EPYC)."]}